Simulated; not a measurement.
{"formula": "NiRhGe2", "space_group": "Pmn2_1", "property": "relaxed structure and formation energy", "method": {"name": "r²SCAN", "program": "dft", "known_error": "On alloys and other crystals with few anions or none in our tests, it missed measured formation enthalpies by 0.05 eV per atom and volumes by 1.5% on average. Its competing phases and elements may have used any of our builds. Put on one zero, their energies agreed within 0.13 meV per atom in nine of ten, but about one magnetic run in fifty ended in another state."}, "notes": ["A learned potential took the relaxation's first steps, and DFT finished it. No distortion of lower symmetry was looked for, except any that an order of spins or orbitals brings, so the crystal may be unstable against one.", "The hull is built from a list of measured and predicted phases of these elements, in the same method. Most of those were relaxed by a learned potential and then loosely by DFT, which in a few left the potential's cell as it was.", "In our tests the cohesive energies of 22 transition metals missed by 0.4 eV per atom on average, and a compound carries its elements' errors in proportion.", "The states at the Fermi level are averaged over about 0.1 eV.", "A label such as Ge1 counts that element's sites, in the structure's order.", "The formation energy is relative to ferromagnetic fcc Ni, fcc Rh and diamond Ge."], "structure": {"cell": {"a": 3.475, "b": 5.402, "c": 6.106}, "sites": [["Ni", "2a", 0, 0.2478, 0], ["Rh", "2a", 0, 0.7453, 0.1059], ["Ge", "2a", 0, 0.056, 0.3839], ["Ge", "2a", 0, 0.5647, 0.722]], "relaxed_in": "r²SCAN", "before_relaxation": {"source": "a calculated one from the Open Quantum Materials Database", "space_group": "Pmn2_1", "cell": {"a": 3.398, "b": 5.601, "c": 6.181}, "sites": [["Ni", "2a", 0, 0.2488, 0], ["Rh", "2a", 0, 0.7452, 0.1137], ["Ge", "2a", 0, 0.0572, 0.3826], ["Ge", "2a", 0, 0.564, 0.7289]]}}, "values": {"formation_energy_eV_per_atom": -0.415, "energy_above_hull_meV_per_atom": 0, "cohesive_energy_eV_per_atom": 4.88, "band_gap_eV": 0.0, "states_at_fermi_level_per_eV_per_atom": 0.3, "unenhanced_sommerfeld_coefficient_mJ_per_K2_per_mol_of_atoms": 0.71, "density_g_per_cm3": 8.89, "volume_Å3_per_atom": 14.33, "magnetic_order": "none", "dimensions_of_bonding": 3, "is_polar": true, "nearest_neighbours_Å": {"Rh–Ge": 2.39, "Ni–Ge": 2.41}, "neighbours": {"Ni": "6 Ge at 2.41 to 2.56 Å and 4 Rh (1 at 2.76, 1 at 2.79 and 2 at 2.97 Å)", "Rh": "6 Ge at 2.39 to 2.54 Å and 4 Ni (1 at 2.76, 1 at 2.79 and 2 at 2.97 Å)", "Ge1": "3 Rh (1 at 2.39 and 2 at 2.45 Å), 3 Ni (2 at 2.49 and 1 at 2.56 Å) and 2 Ge at 2.86 Å", "Ge2": "3 Ni (1 at 2.41 and 2 at 2.43 Å), 3 Rh (2 at 2.52 and 1 at 2.54 Å) and 2 Ge at 2.86 Å"}, "shortest_distances_of_other_pairs_Å": {"Ni–Ni": 3.47, "Rh–Rh": 3.47}, "lowest_mixture_of_other_formulas": [{"formula": "NiRh3Ge4", "space_group": "Pm", "share_of_atoms": 0.5, "formation_energy_eV_per_atom": -0.488, "structure_is_from": "OQMD"}, {"formula": "Ni3RhGe4", "space_group": "Pm", "share_of_atoms": 0.5, "formation_energy_eV_per_atom": -0.34, "structure_is_from": "OQMD"}], "energy_above_that_mixture_meV_per_atom": -2}, "notes_on_the_results": {"notes": ["Another structure of this formula, one from OQMD in space group Pmc2_1, lies 2 meV per atom above the crystal, which counts as a tie, and has nearly the same volume.", "No lower state came from starting with parallel spins."]}, "run_times": {"relaxation_and_ground_state": ["The learned potential PET-OMat, first guess at the structure, which DFT may not use (8 atoms): 7 s on 4 vCPUs (AMD EPYC).", "r²SCAN single point, 5 runs (8 atoms): from 10 s (280 k-points, light settings) to 26 s (756 k-points) on 4 vCPUs (AMD EPYC), summing to 94 s.", "r²SCAN relaxation, 2 runs (8 atoms): 9 s (320 k-points, 6 steps) and 23 s (756 k-points, 7 steps) on 16 vCPUs (AMD EPYC).", "r²SCAN single point with band energies (8 atoms, 400 k-points, bands at 315 k-points): 16 s on 16 vCPUs (AMD EPYC).", "Together these used 20 vCPU-minutes."]}}